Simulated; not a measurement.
{"formula": "Ba2RhAu3Sn4", "space_group": "P-4m2", "property": "Mössbauer parameters", "of": {"nucleus": "197Au"}, "method": {"name": "r²SCAN", "program": "dft", "known_error": "Those of linear gold(I) were 11 to 38% too small, and those of square-planar gold(III) up to 1.9 mm/s off, most of all where the measured one is near zero."}, "notes": ["Spin–orbit coupling is left out, which can move the gradients at and beside Au and Sn. In our tests it moved some heavy elements' by next to nothing, and Bi's in Bi₂Se₃ by over half.", "The line was fitted to shifts from −1.47 to +2.45 mm/s, so one outside that range may be further off."], "caution": "Some of these results are doubtful; see the notes after them.", "structure": {"cell": {"a": 4.795, "c": 11.149}, "sites": [["Ba", "2g", 0, 0.5, 0.2435], ["Rh", "1a", 0, 0, 0], ["Au", "1b", 0.5, 0.5, 0], ["Au", "2g", 0, 0.5, 0.6366], ["Sn", "1c", 0.5, 0.5, 0.5], ["Sn", "1d", 0, 0, 0.5], ["Sn", "2g", 0, 0.5, 0.8864]], "relaxed_in": "r²SCAN", "starting_structure": "a calculated one from the Alexandria database"}, "values": {"sites": {"Au1": {"isomer_shift_mm_per_s": null, "quadrupole_splitting_mm_per_s": 0.77, "Vzz_1e21_V_per_m2": 7.3, "asymmetry": 0, "Vzz_axis": "along c"}, "Au2": {"isomer_shift_mm_per_s": null, "quadrupole_splitting_mm_per_s": -0.27, "Vzz_1e21_V_per_m2": -2.44, "asymmetry": 0.58, "Vzz_axis": "along c (towards a neighbouring Sn)"}}}, "ground_state": {"method": "r²SCAN", "program": "dft", "energy_above_hull_meV_per_atom": 39, "magnetic_order": "none"}, "notes_on_the_results": {"notes": ["The parameters are for atoms at rest. Velocities are for the γ ray of 77.3 keV. The splitting has the sign of eQVzz, for the ground level's tabulated quadrupole moment Q of +547 mb (Stone, IAEA, INDC(NDS)-0833, 2021). A site's number counts its element's sites in the structure's order.", "At Au1 the isomer shift comes out as +3.12 mm/s.", "At Au1, a coarser mesh of k-points changes the quadrupole splitting by 0.04 mm/s.", "At Au2 the isomer shift comes out as +3.33 mm/s.", "At Au2, a coarser mesh of k-points changes the quadrupole splitting by 0.05 mm/s.", "By Löwdin's projections in the DFT code, Au1's d orbitals hold 9.62 electrons, and dxy + dx²−y² − (dxz + dyz)/2 − dz² is −0.02, with z along the axis of Vzz; Au2's d orbitals hold 9.62 electrons, and dxy + dx²−y² − (dxz + dyz)/2 − dz² is −0.01, with z along the axis of Vzz. These counts move charge from anions to cations, so they compare only between sites with like neighbours, and to about 0.03 electron. A positive imbalance makes Vzz more positive, but uneven p orbitals, which aren't counted, often outweigh it.", "The isomer shift is against a source in Pt, from the density at the nucleus by a straight line that is fitted to the measured shifts of 12 sites. It misses those by nearly a fifth of their range, so the shift isn't given as a value."]}, "run_times": {"this_property": ["r²SCAN single point with electric field gradients (10 atoms, 1,440 k-points): 64 s on 4 vCPUs (Intel Xeon).", "r²SCAN single point with electric field gradients on a coarser k-mesh as a check (10 atoms, 726 k-points): 63 s on 4 vCPUs (Intel Xeon).", "r²SCAN single point (10 atoms, 384 k-points): 47 s on 4 vCPUs (AMD EPYC).", "Together these used 12 vCPU-minutes."]}}